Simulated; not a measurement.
{"material": "A free film of monoclinic (P2₁/c) HfO2 with (-111) faces, 6 layers of cations thick, at its crystal's own lattice, bare, doped with 1 × (1 N for O and 1 F for O) in the cell", "series": ["A free film of monoclinic (P2₁/c) HfO2 with (-111) faces, 6 layers of cations thick, at its crystal's own lattice, bare, doped with 1 × (a dopant's neutral group) in the cell. What changes is the dopant.", "A free film of a compound in the phase monoclinic (P2₁/c) with (-111) faces, 6 layers of cations thick, at its crystal's own lattice, bare, doped with 1 × (1 N for O and 1 F for O) in the cell. What changes is the compound.", "A free film of HfO2, 6 layers of cations thick, with 4 in each, at its crystal's own lattice, doped with 1 × (1 N for O and 1 F for O) in the cell. What changes is the phase and its face."], "method": "Plane-wave PAW DFT in VASP 6.6.1, with static nuclei and a 600 eV cutoff, on a neutral periodic film of Hf24O46NF with 14 Å of vacuum and a dipole correction. It was cut from the crystal's r²SCAN+rVV10 structure (indexed on a cell of 5.087, 5.183 and 5.249 Å at 90.0°, 99.3° and 90.0°), with a face of 6.693 × 7.262 Å at 63.7°. Energies are on a 1×2 k-mesh that is shifted off Γ. Levels are on a 2×2 one with Γ, which can miss a band's edge, and so are HSE06's energies, as differences from r²SCAN+rVV10's. One-shot HSE06 is HSE06's energy and levels on r²SCAN+rVV10's orbitals, without self-consistency. There is no vibrational energy, substrate or electrode. The cell has 24 cation sites, 4 in each layer, so the dopants aren't dilute. At each depth the learned potential PET-MAD, with an electrostatic term of ours, searched their sites and surroundings, from the undoped film's r²SCAN+rVV10 structure. The dopants stay in the named layers of cations, or for an anion beside them, and anything that only balances their charge may lie about a layer further. The middle is only 2 layers under a face's, so it isn't the bulk. It is both central layers, which dopants may share, so the sign of the vacuum's step there can depend on which the search took. r²SCAN+rVV10 relaxed the lowest few, with every atom free and steps from PET-MAD, and the other functionals' values are single points on the lowest that keeps the phase, or failing that the lowest. For the solution energy the undoped film takes up 1 HF and 1 NH3 and gives off 2 H2O, with molecules as free ones at 0 K. By our own mark, a doped film keeps its phase if the bonds of the half of its cations that lie furthest from the dopants are, as vectors, within 0.16 Å of the undoped film's on average.", "known_errors": ["r²SCAN+rVV10's segregation energies, against 4 estimated from annealed surfaces (Y in ZrO2 and Al2O3, Ca in MgO and Mg in Al2O3): 143% off on average (our mark is 50%), and 3 are too large in size; 4 of 4 have the right sign. This missed our marks. Their trends across dopants, and the solution energies, are unchecked.", "The crystals' ionisation energies in HSE06, one-shot or self-consistent, against 9 from photoemission on oxides and GaN: 7% off on average (our mark is 10%), and 3 are too large in size; the changes between them are 71% off (mark 50%), and 24 of 27 go the right way. This missed our marks.", "A search with twice the effort, from another seed, found a lower form, by over 0.05 eV a cell, in 3 of 35 of the dopants' depths that keep their phase. The largest gain was 1.05 eV a cell, or 70% of their mean solution energy.", "In PBEsol, Quantum ESPRESSO's energies for each area differ from VASP's by 1.1% on average, in 82 of our bare films.", "On average over the 348 of our bare HfO2 films that had both, one-shot HSE06 differs from self-consistent HSE06 by 0.3% in the energy for each area, +0.05 eV (+0.6%) in the ionisation energy and +0.13 eV (+2.5%) in the gap.", "Another code, our DFT code, with its own PAW files, puts the polar, antipolar and tetragonal crystals' r²SCAN+rVV10 energies over the monoclinic's within 2.1 meV per cation of VASP's, and within 3.5%.", "A dopant's own empty level may be further off. One-shot gaps are wider than self-consistent ones by 10% in TiO2, 32% in CeO2, and within 5% of them in our other compounds that had both.", "A doped film often has several nearly tied forms, and which is lowest can change the vacuum's step by 1 eV, or as much as its whole size."], "thickness_at_the_crystal's_density_nm": 1.88, "segregation_energy_eV_per_N": {"about": "The film's energy with the dopants there, over that with them in its middle.", "in the top layer": {"r²SCAN+rVV10": -0.835, "r²SCAN": -0.812, "PBEsol": -0.804, "LDA": -0.76, "one-shot HSE06": -0.809, "methods_agree_on_the_sign": "yes"}, "in the second layer": {"r²SCAN+rVV10": -0.143, "r²SCAN": -0.137, "PBEsol": -0.121, "LDA": -0.131, "one-shot HSE06": -0.127, "methods_agree_on_the_sign": "yes"}}, "about_the_edges": "Against the vacuum beside each face. The film's own edges are its last filled and first empty levels, wherever in the film they lie.", "the_undoped_film's_own_edges_eV": {"r²SCAN+rVV10": {"top": {"ionisation_energy": 6.85, "electron_affinity": 2.66}, "bottom": {"ionisation_energy": 6.85, "electron_affinity": 2.66}, "gap": 4.19}, "one-shot HSE06": {"top": {"ionisation_energy": 7.6, "electron_affinity": 2.2}, "bottom": {"ionisation_energy": 7.6, "electron_affinity": 2.19}, "gap": 5.4}}, "about_the_sites": "Coordinations are Hoppe's effective ones, with their weighted bond lengths, and charges are Bader's.", "with_the_dopants": {"in the top layer": {"search": "PET-MAD relaxed 665 starts, of which 0 left the phase, and r²SCAN+rVV10 relaxed 3. The others ended +0.07 and +0.24 eV from this one.", "r²SCAN+rVV10_change_in_the_bonds_far_from_them_A": 0.0, "that_change_in_each_layer_from_the_top_A": [0.14, 0.04, 0.01, 0.0, 0.0, 0.0], "solution_energy_eV_per_N": {"r²SCAN+rVV10": 0.969, "r²SCAN": 0.969, "PBEsol": 0.851, "LDA": 0.916, "one-shot HSE06": 0.85, "methods_agree_on_the_sign": "yes"}, "change_from_the_undoped_film_in_the_top's_vacuum_over_the_bottom's_eV": {"r²SCAN+rVV10": -0.45, "r²SCAN": -0.45, "PBEsol": -0.41, "LDA": -0.4}, "the_film's_own_edges_eV": {"r²SCAN+rVV10": {"top": {"ionisation_energy": 6.4, "electron_affinity": 2.23}, "bottom": {"ionisation_energy": 6.85, "electron_affinity": 2.68}, "gap": 4.17}, "one-shot HSE06": {"top": {"ionisation_energy": 7.15, "electron_affinity": 1.77}, "bottom": {"ionisation_energy": 7.6, "electron_affinity": 2.22}, "gap": 5.39}}, "r²SCAN+rVV10_sites": [{"what": "N", "depth_under_the_top_layer_A": 0.86, "as": "1 N on 4 cations at 2.11 Å, -1.69 e"}, {"what": "F", "depth_under_the_top_layer_A": -1.31, "distances_to_those_before_A": [4.08], "as": "1 F on 2 cations at 2.16 Å, -0.77 e"}]}, "in the second layer": {"search": "PET-MAD relaxed 604 starts, of which 0 left the phase, and r²SCAN+rVV10 relaxed 3. The others ended +0.19 and +0.27 eV from this one.", "r²SCAN+rVV10_change_in_the_bonds_far_from_them_A": 0.0, "that_change_in_each_layer_from_the_top_A": [0.13, 0.13, 0.03, 0.01, 0.0, 0.0], "solution_energy_eV_per_N": {"r²SCAN+rVV10": 1.661, "r²SCAN": 1.645, "PBEsol": 1.534, "LDA": 1.546, "one-shot HSE06": 1.533, "methods_agree_on_the_sign": "yes"}, "change_from_the_undoped_film_in_the_top's_vacuum_over_the_bottom's_eV": {"r²SCAN+rVV10": 0.09, "r²SCAN": 0.09, "PBEsol": 0.08, "LDA": 0.08}, "the_film's_own_edges_eV": {"r²SCAN+rVV10": {"top": {"ionisation_energy": 6.94, "electron_affinity": 2.74}, "bottom": {"ionisation_energy": 6.85, "electron_affinity": 2.66}, "gap": 4.19}, "one-shot HSE06": {"top": {"ionisation_energy": 7.69, "electron_affinity": 2.28}, "bottom": {"ionisation_energy": 7.6, "electron_affinity": 2.19}, "gap": 5.41}}, "r²SCAN+rVV10_sites": [{"what": "F", "depth_under_the_top_layer_A": 3.11, "as": "1 F on 3 cations at 2.18 Å, -0.79 e"}, {"what": "N", "depth_under_the_top_layer_A": 2.34, "distances_to_those_before_A": [2.52], "as": "1 N on 4 cations at 2.13 Å, -1.68 e"}]}, "in the middle": {"search": "PET-MAD relaxed 572 starts, of which 2 left the phase, and r²SCAN+rVV10 relaxed 3. The others ended +0.22 and +0.26 eV from this one.", "r²SCAN+rVV10_change_in_the_bonds_far_from_them_A": 0.02, "that_change_in_each_layer_from_the_top_A": [0.05, 0.07, 0.12, 0.01, 0.0, 0.0], "solution_energy_eV_per_N": {"r²SCAN+rVV10": 1.804, "r²SCAN": 1.781, "PBEsol": 1.656, "LDA": 1.676, "one-shot HSE06": 1.66, "methods_agree_on_the_sign": "yes"}, "change_from_the_undoped_film_in_the_top's_vacuum_over_the_bottom's_eV": {"r²SCAN+rVV10": 0.13, "r²SCAN": 0.13, "PBEsol": 0.11, "LDA": 0.11}, "the_film's_own_edges_eV": {"r²SCAN+rVV10": {"top": {"ionisation_energy": 6.84, "electron_affinity": 2.73}, "bottom": {"ionisation_energy": 6.72, "electron_affinity": 2.6}, "gap": 4.11}, "one-shot HSE06": {"top": {"ionisation_energy": 7.6, "electron_affinity": 2.27}, "bottom": {"ionisation_energy": 7.47, "electron_affinity": 2.14}, "gap": 5.33}}, "r²SCAN+rVV10_sites": [{"what": "F", "depth_under_the_top_layer_A": 6.13, "as": "1 F on 3 cations at 2.19 Å, -0.79 e"}, {"what": "N", "depth_under_the_top_layer_A": 5.66, "distances_to_those_before_A": [3.97], "as": "1 N on 4 cations at 2.10 Å, -1.68 e"}]}}, "r²SCAN+rVV10_structure_with_the_dopants_in_the_top_layer": {"cell_A": [[6.693, 0.0, 0.0], [3.221, 6.509, 0.0], [0.0, 0.0, 32.2]], "fractional_positions": {"F": "0.4785 0.8481 0.7829", "O": "0.8488 0.9791 0.7701; 0.3886 0.4934 0.7662; 0.0924 0.1461 0.7515; 0.8204 0.5200 0.7505; 0.5001 0.1629 0.7223; 0.4207 0.8029 0.7060; 0.7895 0.2378 0.6852; 0.1547 0.3387 0.6733; 0.7030 0.8725 0.6659; 0.3927 0.5153 0.6510; 0.1149 0.8956 0.6397; 0.7994 0.5395 0.6258; 0.3554 0.0666 0.6186; 0.7184 0.1840 0.6076; 0.0987 0.5896 0.5864; 0.4557 0.7145 0.5752; 0.0141 0.2391 0.5685; 0.6968 0.8868 0.5552; 0.4203 0.2612 0.5411; 0.1030 0.9087 0.5279; 0.6619 0.4333 0.5214; 0.0169 0.5586 0.5096; 0.4048 0.9558 0.4891; 0.7603 0.0810 0.4775; 0.3189 0.6062 0.4710; 0.0016 0.2534 0.4579; 0.7247 0.6277 0.4434; 0.4076 0.2753 0.4306; 0.9662 0.8000 0.4237; 0.3227 0.9257 0.4121; 0.7055 0.3266 0.3915; 0.0671 0.4467 0.3802; 0.6228 0.9753 0.3733; 0.3084 0.6193 0.3605; 0.0295 0.9974 0.3464; 0.7159 0.6438 0.3329; 0.2702 0.1700 0.3257; 0.6285 0.2824 0.3140; 0.0196 0.6913 0.2946; 0.3709 0.8222 0.2839; 0.9251 0.3481 0.2774; 0.6018 0.9918 0.2539; 0.3341 0.3543 0.2451; 0.0341 0.0206 0.2344; 0.5677 0.5343 0.2307; 0.9464 0.6650 0.2171", "Hf": "0.2065 0.8220 0.7516; 0.7362 0.2760 0.7463; 0.1722 0.3864 0.7371; 0.7052 0.8297 0.7336; 0.5143 0.2043 0.6563; 0.0353 0.6573 0.6496; 0.4700 0.7559 0.6430; 0.9960 0.2049 0.6344; 0.8181 0.5756 0.5591; 0.3427 0.0219 0.5507; 0.7752 0.1253 0.5453; 0.2991 0.5733 0.5377; 0.1227 0.9414 0.4612; 0.6465 0.3894 0.4536; 0.0794 0.4925 0.4481; 0.6044 0.9393 0.4398; 0.4260 0.3091 0.3645; 0.9513 0.7579 0.3560; 0.3885 0.8550 0.3497; 0.9064 0.3114 0.3426; 0.2488 0.1268 0.2621; 0.7391 0.6761 0.2616; 0.6882 0.2356 0.2531; 0.2021 0.6788 0.2447", "N": "0.0467 0.6917 0.7153"}}, "run_times": ["a crystal's r²SCAN+rVV10 relaxation in VASP, with steps from PET-MAD (12 atoms): 473 s on 16 vCPUs (AMD EPYC).", "a search of the faces with the learned potential PET-MAD, 2 runs (72 atoms): 205 to 261 s each on 16 vCPUs (AMD EPYC).", "a film's r²SCAN+rVV10 relaxation in VASP, with steps from PET-MAD, 11 runs (72 atoms): 730 to 2,109 s each on 16 vCPUs (AMD EPYC, Intel Xeon).", "a search of the dopants' sites with the learned potential PET-MAD, 12 runs (72 atoms): 183 to 296 s each on 32 vCPUs (AMD EPYC, Intel Xeon).", "a film's single points in VASP, in r²SCAN+rVV10, r²SCAN, PBEsol and the LDA, with Bader's charges by critic2, 4 runs (72 atoms): 1,076 to 1,573 s each on 16 vCPUs (AMD EPYC, Intel Xeon).", "a film's one-shot HSE06 single point in VASP, after one in r²SCAN+rVV10, 4 runs (72 atoms): 1,113 to 2,067 s each on 32 vCPUs (AMD EPYC, Intel Xeon).", "a crystal's single points in VASP, in r²SCAN+rVV10, r²SCAN, PBEsol and the LDA, with Bader's charges by critic2 (12 atoms): 213 s on 8 vCPUs (AMD EPYC).", "a crystal's one-shot HSE06 single point in VASP, after one in r²SCAN+rVV10 (12 atoms): 283 s on 8 vCPUs (AMD EPYC).", "a molecule's r²SCAN+rVV10 relaxation in VASP, and its single points in the other functionals, 3 runs (2 to 4 atoms): 344 to 496 s each on 16 vCPUs (AMD EPYC, Intel Xeon)."]}